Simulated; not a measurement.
{"formula": "TlPdNpTe3", "space_group": "P2_1/m", "property": "band gap", "method": {"name": "HSE06, without phonons or spin–orbit coupling", "program": "dft", "known_error": "In our tests HSE06 left no gap in two magnets that are measured to have one of about 1 eV or more."}, "notes": ["The calculation keeps the crystal's symmetry, so it could miss a gap that needs orbitals or charges to order, or atoms to pair.", "The remaining notes are on the crystal's structure and ground state.", "A partly filled 5f shell has several states in r²SCAN, and a calculation can end in one that is up to 0.1 eV per atom above the lowest, with another gap and another ranking of the magnetic orders. In our tests, r²SCAN's volumes for metals with moments on uranium, plutonium or americium ran from 6% too small to 15% too large.", "The ground state's moments on neptunium are the spins alone, without the orbital moments that spin–orbit coupling brings. The real moments on neptunium, and their order, may be quite different, and in many such metals they vanish.", "DFT can miss strong correlation in the 5f bands of neptunium, so the real states at the Fermi level may be quite different.", "r²SCAN+rVV10 can give a metal moments that are too large, or that the real one lacks, and can choose the wrong order."], "structure": {"cell": {"a": 9.522, "b": 4.33, "c": 9.925, "beta": 109.83}, "sites": [["Tl", "2e", 0.1985, 0.25, 0.2301], ["Pd", "2e", 0.0904, 0.25, 0.5889], ["Np", "2e", 0.6838, 0.25, 0.1564], ["Te", "2e", 0.0996, 0.25, 0.8696], ["Te", "2e", 0.544, 0.25, 0.8259], ["Te", "2e", 0.7933, 0.25, 0.486]], "relaxed_in": "r²SCAN+rVV10", "starting_structure": "a calculated one from the Alexandria database"}, "values": {"band_gap_eV": 0.0}, "ground_state": {"method": "r²SCAN+rVV10", "program": "dft", "energy_above_hull_meV_per_atom": 96, "band_gap_eV": 0.0, "band_gap_with_spin_orbit_eV": 0.0, "magnetic_order": "antiferromagnetic"}, "run_times": {"this_property": ["HSE06 single point with band energies, with its SCF unconverged (24 atoms, 18 k-points, bands at 10 k-points, spin-polarised): 7.3 min on 32 vCPUs (Intel Xeon).", "HSE06 single point with band energies, 2 runs (24 atoms, 18 k-points, bands at 10 k-points, spin-polarised): 44 min to 2.4 h each on 32 vCPUs (Intel Xeon).", "PBEsol+U single point, with its SCF unconverged (24 atoms, 6 k-points, spin-polarised): 6.3 min on 4 vCPUs (Intel Xeon).", "PBEsol+U single point, 3 runs (24 atoms, 6 k-points, spin-polarised): 53 s to 17 min each on 4 vCPUs (Intel Xeon), summing to 20 min.", "PBEsol+U search for the lowest filling of the orbitals (24 atoms, 6 k-points, spin-polarised, light settings): 17 min on 4 vCPUs (Intel Xeon).", "Together these used 108 vCPU-hours."]}}